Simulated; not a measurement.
{"formula": "BiSb2", "space_group": "C2/m", "property": "Mössbauer parameters", "of": {"nucleus": "121Sb"}, "method": {"name": "r²SCAN+rVV10", "program": "dft", "known_error": "These runs use's own PAW data, which differ from the ground state's."}, "notes": ["The parameters are for atoms at rest. Velocities are for the γ ray of 37.13 keV. The coupling is eQVzz, for the ground level's tabulated quadrupole moment Q of −543 mb (Stone, IAEA, INDC(NDS)-0833, 2021). A site's number counts its element's sites in the structure's order.", "Spin–orbit coupling is left out, which can move the gradients at and beside Bi and Sb. In our tests it moved some heavy elements' by next to nothing, and Bi's in Bi₂Se₃ by over half."], "caution": "The crystal's structure or ground state is in some doubt; see the notes after the results.", "values": {"sites": {"Sb1": {"isomer_shift_mm_per_s": -2.57, "quadrupole_coupling_mm_per_s": 7.1, "Vzz_1e21_V_per_m2": -16.2, "asymmetry": 0.11, "Vzz_axis": "at 69° to its shortest bond (to Sb)"}, "Sb2": {"isomer_shift_mm_per_s": -2.3, "quadrupole_coupling_mm_per_s": 5.85, "Vzz_1e21_V_per_m2": -13.4, "asymmetry": 0.03, "Vzz_axis": "at 52° to its shortest bond (to Sb)"}}, "mean_isomer_shift_mm_per_s": -2.44}, "structure": {"cell": {"a": 12.251, "b": 4.275, "c": 8.936, "beta": 118.4}, "sites": [["Bi", "4i", 0.2363, 0, 0.3721], ["Sb", "4i", 0.0326, 0, 0.7343], ["Sb", "4i", 0.3918, 0, 0.019]], "relaxed_in": "r²SCAN+rVV10", "starting_structure": "a calculated one from the Open Quantum Materials Database"}, "ground_state": {"method": "r²SCAN+rVV10", "program": "dft", "energy_above_hull_meV_per_atom": null, "magnetic_order": "none"}, "notes_on_the_results": {"notes": ["By Löwdin's projections in the DFT code, Sb1's valence shell holds 1.81 s and 3.18 p electrons, of which the p orbital along the axis of Vzz holds 1.20 electrons, and the two across it 0.99 each on average; Sb2's valence shell holds 1.78 s and 3.19 p electrons, of which the p orbital along the axis of Vzz holds 1.19 electrons, and the two across it 1.00 each on average. These counts move charge from anions to cations, so they compare only between sites with like neighbours, and to about 0.03 electron. In our tests such counts followed large changes of a gradient, but not always those of about 10%. In a few test crystals an s electron was worth about −19 mm/s of shift, and a p electron +1.", "The isomer shift is against InSb, from the density at the nucleus by a straight line that is fitted to the measured shifts of 16 sites. How well it ranks similar crystals hasn't been tested.", "The remaining notes are on the crystal's structure and ground state.", "The ground state's bands, in r²SCAN+rVV10, touch or overlap only slightly, and that functional can close a real gap."]}, "run_times": {"this_property": ["r²SCAN+rVV10 single point with electric field gradients (6 atoms, 2,112 k-points): 80 s on 16 vCPUs (Intel Xeon).", "r²SCAN+rVV10 single point with electric field gradients on a coarser k-mesh as a check (6 atoms, 945 k-points): 88 s on 4 vCPUs (Intel Xeon).", "r²SCAN+rVV10 single point (6 atoms, 200 k-points): 36 s on 4 vCPUs (Intel Xeon).", "Together these used 30 vCPU-minutes."]}}